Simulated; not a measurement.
{"formula": "Nb3V3Rh2", "space_group": "Pmm2", "property": "orbital make-up of the electronic states", "method": {"name": "r²SCAN, with Löwdin's projections of the states", "program": "our DFT code", "known_error": "In our tests on 61 crystals, our DFT code and VASP agreed within 0.05 eV on a centre and 1 point on a share nine times in ten, but another choice of orbitals often changes a share by 10 to 60% of itself, and typically moves a centre by 0.1 eV, or by 0.3 for an early metal's d and 0.7 for a metal's p."}, "notes": ["Our DFT code projects the states on free atoms' orbitals, made orthogonal by Löwdin's method, and our own script averages over energy, so counts and shares are approximate.", "A shell's centre is the mean energy of the middle 80% of its filled states, over all its element's atoms, and its marks are the means around their 10% and 90% points. Its count includes its share of the bonds, so a formally empty shell has one too.", "Energies are from the Fermi level, and states are counted down to −12 eV, or −17 for Nb 4d and V 3d. A shell may have gaps between its marks, so its centre is a mean and needn't be a level. Weight in a distant band can pull a mark far out, and the centre too.", "Densities of states are of both spins, and are converged to about 5%, except beside narrow peaks and in dips. Those at the Fermi level are averaged over about 0.1 eV, so beside a steep edge they take in its tail.", "The rest of the states lies in shells that aren't named, such as most elements' outer s, or in no orbital, as between the atoms. Most metals' empty p shells aren't projected on, so their neighbours' counts and shares take in part of that weight."], "values": {"filled_shells": {"Nb 4d": {"electrons_per_atom": 4.3, "centre_eV": -2.46, "lower_mark_eV": -4.6, "upper_mark_eV": -0.7}, "V 3d": {"electrons_per_atom": 3.8, "centre_eV": -1.67, "lower_mark_eV": -3.9, "upper_mark_eV": -0.5}, "Rh 4d": {"electrons_per_atom": 8.1, "centre_eV": -3.48, "lower_mark_eV": -4.6, "upper_mark_eV": -1.6}}, "states_at_the_fermi_level_per_eV_per_atom": 0.6, "mean_states_per_eV_per_atom_in_ranges_from_the_fermi_level": {"−1.5 to 0 eV": 1.1, "−0.3 to 0 eV": 0.59, "0 to 0.3 eV": 1.18, "0 to 1.5 eV": 1.08}, "shares_at_the_fermi_level_percent": {"V 3d": 49, "Nb 4d": 29, "Rh 4d": 14, "the rest": 9}, "states_at_the_fermi_level_per_eV_per_atom_of_its_element": {"Nb 4d": 0.47, "V 3d": 0.79, "Rh 4d": 0.33}}, "structure": {"cell": {"a": 4.939, "b": 5.013, "c": 4.945}, "sites": [["Nb", "1a", 0, 0, 0], ["Nb", "2h", 0.5, 0.2516, 0.2631], ["V", "1a", 0, 0, 0.5061], ["V", "2f", 0.248, 0.5, 0.7556], ["Rh", "1b", 0, 0.5, 0.2616], ["Rh", "1c", 0.5, 0, 0.7562]], "relaxed_in": "r²SCAN", "starting_structure": "a calculated one from the Open Quantum Materials Database"}, "ground_state": {"method": "r²SCAN", "program": "our DFT code", "energy_above_hull_meV_per_atom": 69, "magnetic_order": "none"}, "notes_on_the_results": {"notes": ["Within 1.5 eV of the Fermi level the density of states, per eV and atom and averaged over about 0.1 eV, is highest (1.59) at −1.35 eV. It stays above half of that from −1.98 to −0.33 eV, which reaches beyond those 1.5 eV. Within 1.5 eV of the Fermi level it is lowest (0.54) at −0.10 eV."]}, "run_times": {"this_property": ["Our DFT code, r²SCAN single point with density of states (8 atoms, 7×7×7 k-mesh, 13×13×13 k-mesh for the density of states): 27 s on 16 vCPUs (Intel Xeon)."]}}